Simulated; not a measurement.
{"formula": "CaPdZnGe2", "space_group": "I-4m2", "property": "Bader charges", "method": {"name": "r²SCAN, with Bader's analysis of the density", "program": "our DFT code", "known_error": "In our tests on over 100 crystals, our DFT code's and VASP's mean charges of an element differed by 0.01 e in the median, and by about 0.3 e at most, in perchlorates, where our DFT code's match a calculation with all the electrons."}, "notes": ["A Bader charge is not an oxidation state: in a salt it's usually smaller, and in an alloy it also counts how the atoms share the space.", "Our own script averages the atoms' charges, and gives any maximum of the density on a bond between two like atoms of a non-metal or metalloid to those atoms.", "Electrons between the atoms, as in an electride, count as an atom's unless the density has a maximum there."], "structure": {"cell": {"a": 4.174, "c": 10.668}, "sites": [["Ca", "2a", 0, 0, 0], ["Pd", "2c", 0, 0.5, 0.25], ["Zn", "2d", 0, 0.5, 0.75], ["Ge", "4e", 0, 0, 0.3848]], "relaxed_in": "r²SCAN", "starting_structure": "a calculated one from the Alexandria database"}, "values": {"mean_charges_e": {"Ca": 1.41, "Pd": -0.64, "Zn": 0.24, "Ge": -0.51}, "mean_basin_volumes_Å3": {"Ca": 13.9, "Pd": 21.1, "Zn": 14.9, "Ge": 21.5}}, "ground_state": {"method": "r²SCAN", "program": "our DFT code", "energy_above_hull_meV_per_atom": 0, "magnetic_order": "none"}, "run_times": {"this_property": ["Our DFT code, r²SCAN single point with Bader charges (5 atoms, 972 k-points): 24 s on 4 vCPUs (AMD EPYC)."]}}